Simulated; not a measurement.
{"formula": "YCu6O8Cl", "space_group": "Fm-3m", "property": "Bader charges", "method": {"name": "r²SCAN, with Bader's analysis of the density", "program": "our DFT code", "known_error": "In our tests on over 100 crystals, our DFT code's and VASP's mean charges of an element differed by 0.01 e in the median, and by about 0.3 e at most, in perchlorates, where our DFT code's match a calculation with all the electrons."}, "notes": ["A Bader charge is not an oxidation state: in a salt it's usually smaller, and in an alloy it also counts how the atoms share the space.", "Our own script averages the atoms' charges, and gives any maximum of the density on a bond between two like atoms of a non-metal or metalloid to those atoms.", "Electrons between the atoms, as in an electride, count as an atom's unless the density has a maximum there.", "The remaining notes are on the crystal's structure and ground state.", "Without a U, r²SCAN can turn an insulating oxide or halide with moments into a metal.", "r²SCAN can give a metal moments that are too large, or that the real one lacks, and can choose the wrong order."], "caution": "The crystal's structure or ground state is in some doubt; see the notes after the results.", "values": {"mean_charges_e": {"Y": 2.26, "Cu": 1.21, "Cl": -0.77, "O": -1.1}, "mean_basin_volumes_Å3": {"Y": 11.1, "Cu": 10.5, "Cl": 28.8, "O": 11.2}}, "structure": {"cell": {"a": 9.177}, "sites": [["Y", "4a", 0, 0, 0], ["Cu", "24d", 0, 0.25, 0.25], ["Cl", "4b", 0.5, 0.5, 0.5], ["O", "32f", 0.1446, 0.1446, 0.1446]], "relaxed_in": "r²SCAN", "starting_structure": "a calculated one from the Materials Project"}, "ground_state": {"method": "r²SCAN", "program": "our DFT code", "energy_above_hull_meV_per_atom": 0, "magnetic_order": "ferrimagnetic"}, "notes_on_the_results": {"notes": ["The remaining notes are on the crystal's structure and ground state.", "In its magnetic order, a distortion strains the crystal by up to 0.4% and shifts atoms by up to 0.03 Å, which is averaged out in the structure that is given."]}, "run_times": {"this_property": ["Our DFT code, r²SCAN single point with Bader charges (16 atoms, 8×8×8 k-mesh, spin-polarised): 47 s on 16 vCPUs (AMD EPYC)."]}}